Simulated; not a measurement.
{"material": "amorphous SiO₂/largely crystalline HfO₂ with an oxide layer of 50% P and 50% Tc", "family": "dipole layers between amorphous silica and largely crystalline hafnia", "design": {"dopant": "P", "codopant": "Tc", "share": 50}, "added_cations_1e14_per_cm2": {"P": 3.63, "Tc": 3.63}, "method": "Learned potentials made this structure. NEP89 quenched the two films, and PET-MAD relaxed them, and then, with every mass set to 25 u, melted the middle of the stack at 5000 K, held it at 3200 K for 4.5 ps, cooled it to 1400 K in 9 ps and then to 100 K, and relaxed it. r²SCAN at 500 eV (PAW, Γ point, dipole correction) then relaxed it for up to 12 steps, towards 0.12 eV/Å. Atoms tagged 0 stayed where the potentials put them, and those tagged 2 moved as one body. The undoped stacks' and crystalline oxides' values were calculated beforehand in the DFT code, with the same PAW files. A threshold shift is the vacuum step of a blank, which is the same stack with a layer of HfO₂, less this stack's. In trials with P alone, no chain of bonds joined the silica to the hafnia in 3 of 16 cells. The shift of such a cell is that of two separate faces with the oxide between them, and not of a bonded gate stack. In trials with Tc alone, no chain of bonds joined the silica to the hafnia in 8 of 11 cells. The shift of such a cell is that of two separate faces with the oxide between them, and not of a bonded gate stack.", "check_against_measurements": "This method missed its check: for six elements, differences between mean shifts were 0.32 V off, where 0.25 was allowed and predicting no change gives 0.44. That supports a large change's direction, and not its size. The other quantities are unchecked. No measured shift was compared for P. No measured shift was compared for Tc.", "limits": "There is no silicon channel, gate metal or fixed charge, and the layer was put at the interface by hand. The potentials have no explicit long-range electrostatics. PET-MAD's energies favour large dipoles more than r²SCAN's do, so it probably exaggerates differences between layers. The slab's free faces can set its gap. The melt's height is fixed by an assumed volume for each oxide, which the added thickness mostly repeats.", "note": "This is one small glass. Its step scatters from glass to glass by 0.6 to 1.2 V, depending on the layer, so only the mean of many is a prediction. A state's shares are as the DFT code divides it among the atoms, and another division would give other shares.", "zero_of_the_shifts": "The blank only adds HfO₂ to HfO₂, which should shift nothing, yet its vacuum step lies 0.26 ± 0.05 V from that of the stack with no layer, for an unknown cause. So the zero of these shifts is unsure by about that much, and those from the blank were mostly more negative than the measured ones.", "r2SCAN": {"vacuum_step_hafnia_less_silica_eV": -0.843, "slab_gap_eV": 0.313, "highest_filled_state_shares": {"Si": 0.0, "O": 0.95, "Hf": 0.05, "P": 0.0, "Tc": 0.0}, "lowest_empty_state_shares": {"Si": 0.0, "O": 0.48, "Hf": 0.0, "P": 0.01, "Tc": 0.5}, "threshold_shift_V": -0.783, "largest_force_left_eV_per_angstrom": 0.089, "dopants": {"P": {"effective_coordination_number": 3.88, "oxygen_bond_angstrom": 1.538, "share_of_its_oxygens_on_Si": 0.07, "share_of_its_oxygens_on_Hf": 0.6}, "Tc": {"effective_coordination_number": 3.92, "oxygen_bond_angstrom": 1.726, "share_of_its_oxygens_on_Si": 0.0, "share_of_its_oxygens_on_Hf": 0.41}}, "Si_O_Si_bridges": 46, "oxygens_on_one_Si": 4, "O_O_bonds": 0}, "structure_from_the_learned_potentials": {"cell_angstrom": [10.5, 10.5, 31.0], "elements": "Si Si O O Si O O Si O Si Si Si O O O O Si Si O O O O Si O O O O O Si O Si O O O O O Si O Si O Si O O O O O O O O O Si O Si Si Si Si O Si O O O O O Si Si O O O O O O Si O O O O O O Hf O O O O O Hf O O Hf O Hf O O Hf O O O Hf Hf O Hf Hf O O Hf O O O O Hf Hf O Hf Hf Hf O O O O Hf O O O O O O O Hf O Hf Hf O O Hf O O O O Hf Hf Hf O Hf O O O O P O O O Tc O O O P O O Tc O O O O O O O P O O O Tc O O P O Tc O", "tags": "10011110111001011101001010100101101010011100011111101000111000010011101011221221211222222111112112122221121222212121111222111111212221212121112211111111111111111111111111111111", "positions_angstrom": [[7.32, 4.195, 12.106], [10.06, 7.42, 6.152], [2.42, 7.739, 7.291], [3.416, 8.251, 9.703], [0.382, 1.083, 12.692], [0.604, 3.419, 9.328], [6.441, 5.806, 9.68], [6.4, 3.985, 6.699], [5.714, 9.159, 9.679], [2.831, 1.739, 11.558], [6.907, 1.993, 14.418], [7.18, 6.887, 5.846], [9.618, 8.591, 7.204], [4.41, 1.677, 11.811], [2.889, 2.609, 8.215], [0.683, 9.447, 9.743], [0.763, 3.526, 10.945], [7.668, 4.794, 9.392], [6.654, 5.325, 5.756], [0.321, 5.022, 11.399], [2.307, 5.9, 5.495], [6.117, 7.909, 5.116], [5.217, 5.488, 10.693], [0.992, 3.598, 6.689], [4.216, 4.536, 9.805], [8.722, 7.001, 5.286], [9.855, 7.585, 11.177], [6.251, 1.048, 8.263], [8.091, 9.01, 7.569], [5.771, 4.691, 12.0], [3.432, 8.661, 8.141], [2.338, 0.905, 10.269], [2.014, 1.032, 12.76], [0.709, 1.144, 8.136], [7.658, 3.638, 10.574], [4.889, 4.062, 7.268], [9.527, 5.981, 11.138], [2.571, 5.163, 7.969], [4.986, 8.916, 5.74], [2.926, 6.603, 13.359], [1.584, 0.132, 9.08], [10.28, 10.162, 12.107], [0.806, 8.001, 5.248], [0.138, 6.085, 6.913], [6.625, 2.439, 6.118], [6.227, 0.798, 13.511], [6.653, 0.675, 10.917], [8.372, 5.484, 12.213], [10.435, 2.319, 11.7], [9.019, 5.662, 9.619], [4.677, 8.477, 10.72], [2.778, 10.134, 8.134], [0.308, 8.903, 11.224], [1.266, 2.675, 8.024], [3.678, 4.028, 8.335], [6.469, 0.862, 6.638], [4.852, 6.97, 11.251], [5.515, 0.519, 12.091], [7.408, 3.138, 13.331], [7.447, 4.266, 7.898], [7.717, 10.283, 6.582], [4.834, 8.659, 7.347], [3.55, 8.438, 5.054], [6.654, 10.462, 9.47], [1.484, 5.181, 6.744], [7.299, 7.582, 7.332], [2.316, 3.269, 11.374], [8.029, 9.699, 9.035], [8.16, 1.447, 15.329], [5.354, 0.035, 5.713], [4.742, 9.559, 11.959], [2.321, 7.546, 5.676], [0.684, 0.432, 18.12], [10.288, 4.677, 14.478], [3.584, 4.349, 25.895], [6.03, 7.843, 25.943], [5.104, 2.402, 21.498], [6.35, 6.091, 24.131], [7.466, 0.843, 24.41], [3.81, 4.816, 15.72], [3.629, 6.088, 23.934], [5.986, 2.383, 15.691], [10.112, 7.958, 18.348], [8.883, 9.591, 23.934], [7.467, 4.342, 24.417], [8.837, 7.843, 25.891], [3.583, 0.844, 25.886], [2.218, 7.84, 24.412], [6.025, 0.839, 25.936], [7.033, 1.954, 17.434], [4.632, 7.578, 21.225], [4.48, 5.07, 20.541], [8.671, 9.763, 21.877], [9.112, 2.335, 20.713], [8.831, 0.845, 25.887], [2.351, 7.937, 22.313], [3.261, 2.576, 21.766], [10.131, 6.091, 25.52], [10.155, 6.471, 20.847], [2.218, 4.342, 24.417], [4.883, 9.589, 25.514], [6.348, 2.593, 24.128], [1.103, 9.592, 24.132], [5.598, 6.504, 19.736], [0.433, 7.135, 13.642], [6.029, 4.338, 25.946], [10.176, 4.183, 22.4], [8.877, 2.596, 23.934], [4.88, 6.09, 25.522], [2.215, 0.843, 24.415], [3.628, 2.599, 23.936], [0.392, 6.282, 19.094], [7.47, 7.841, 24.416], [2.569, 0.142, 18.326], [1.099, 6.09, 24.125], [7.507, 0.851, 22.259], [1.71, 8.39, 11.971], [7.907, 7.912, 22.254], [6.979, 2.591, 21.268], [8.835, 4.349, 25.892], [3.631, 9.589, 23.93], [1.098, 2.592, 24.125], [2.745, 0.735, 22.283], [2.164, 6.412, 19.819], [10.258, 0.922, 22.656], [10.185, 4.254, 18.983], [9.99, 1.089, 16.062], [5.886, 0.322, 18.279], [10.13, 9.59, 25.521], [3.109, 6.15, 21.547], [0.78, 7.839, 25.942], [0.774, 0.843, 25.944], [4.88, 2.592, 25.521], [6.5, 5.364, 15.323], [0.778, 4.339, 25.942], [1.231, 2.483, 20.958], [3.587, 7.842, 25.885], [3.625, 9.38, 21.684], [10.129, 2.592, 25.519], [8.55, 6.005, 21.779], [6.995, 2.537, 19.344], [9.638, 9.765, 18.808], [6.354, 9.59, 24.123], [8.877, 6.093, 23.934], [10.477, 1.334, 14.202], [8.724, 6.862, 15.167], [1.465, 8.754, 15.844], [0.143, 2.874, 16.844], [10.168, 9.734, 20.662], [7.493, 4.283, 22.26], [3.494, 3.037, 17.946], [8.63, 0.616, 17.602], [7.7, 9.842, 19.861], [2.52, 9.252, 16.823], [1.899, 7.62, 13.309], [2.485, 4.369, 17.988], [2.48, 4.354, 22.324], [10.233, 6.197, 15.157], [1.151, 7.261, 16.113], [8.339, 3.628, 17.274], [5.362, 10.159, 20.689], [4.709, 7.445, 15.389], [2.754, 9.629, 19.909], [5.151, 3.38, 17.875], [10.216, 5.395, 16.977], [6.162, 9.822, 19.429], [3.218, 2.021, 19.408], [7.401, 6.04, 20.176], [0.2, 9.6, 15.868], [5.07, 5.927, 16.017], [3.055, 1.76, 16.836], [5.878, 8.426, 18.914], [9.794, 3.954, 17.537], [2.088, 8.824, 14.393], [10.3, 2.516, 21.924], [5.251, 6.07, 17.794]]}, "structure_after_r2SCAN": {"cell_angstrom": [10.5, 10.5, 31.0], "elements": "Si Si O O Si O O Si O Si Si Si O O O O Si Si O O O O Si O O O O O Si O Si O O O O O Si O Si O Si O O O O O O O O O Si O Si Si Si Si O Si O O O O O Si Si O O O O O O Si O O O O O O Hf O O O O O Hf O O Hf O Hf O O Hf O O O Hf Hf O Hf Hf O O Hf O O O O Hf Hf O Hf Hf Hf O O O O Hf O O O O O O O Hf O Hf Hf O O Hf O O O O Hf Hf Hf O Hf O O O O P O O O Tc O O O P O O Tc O O O O O O O P O O O Tc O O P O Tc O", "tags": "10011110111001011101001010100101101010011100011111101000111000010011101011221221211222222111112112122221121222212121111222111111212221212121112211111111111111111111111111111111", "positions_angstrom": [[7.25, 4.204, 12.083], [10.06, 7.42, 6.152], [2.42, 7.739, 7.291], [3.396, 8.238, 9.695], [0.284, 1.1, 12.68], [0.577, 3.424, 9.314], [6.38, 5.806, 9.659], [6.4, 3.985, 6.699], [5.708, 9.139, 9.674], [2.739, 1.748, 11.56], [6.729, 2.015, 14.346], [7.18, 6.887, 5.846], [9.618, 8.591, 7.204], [4.321, 1.685, 11.759], [2.889, 2.609, 8.215], [0.646, 9.422, 9.7], [0.696, 3.54, 10.93], [7.616, 4.807, 9.384], [6.654, 5.325, 5.756], [0.247, 5.041, 11.376], [2.307, 5.9, 5.495], [6.117, 7.909, 5.116], [5.161, 5.496, 10.684], [0.992, 3.598, 6.689], [4.174, 4.525, 9.814], [8.722, 7.001, 5.286], [9.738, 7.608, 11.166], [6.251, 1.048, 8.263], [8.091, 9.01, 7.569], [5.709, 4.697, 11.983], [3.432, 8.661, 8.141], [2.26, 0.888, 10.283], [1.916, 1.061, 12.771], [0.709, 1.144, 8.136], [7.605, 3.651, 10.559], [4.889, 4.062, 7.268], [9.45, 5.996, 11.108], [2.571, 5.163, 7.969], [4.986, 8.916, 5.74], [2.782, 6.47, 13.21], [1.562, 0.116, 9.066], [10.216, 10.176, 12.055], [0.806, 8.001, 5.248], [0.138, 6.085, 6.913], [6.625, 2.439, 6.118], [6.088, 0.795, 13.465], [6.584, 0.681, 10.897], [8.303, 5.495, 12.188], [10.354, 2.346, 11.688], [8.961, 5.681, 9.591], [4.652, 8.471, 10.704], [2.778, 10.134, 8.134], [0.213, 8.911, 11.171], [1.266, 2.675, 8.024], [3.678, 4.028, 8.335], [6.469, 0.862, 6.638], [4.825, 6.976, 11.259], [5.418, 0.526, 12.037], [7.314, 3.14, 13.291], [7.447, 4.266, 7.898], [7.717, 10.283, 6.582], [4.834, 8.659, 7.347], [3.55, 8.438, 5.054], [6.634, 10.452, 9.461], [1.484, 5.181, 6.744], [7.299, 7.582, 7.332], [2.24, 3.28, 11.373], [8.019, 9.695, 9.041], [7.954, 1.419, 15.227], [5.354, 0.035, 5.713], [4.654, 9.568, 11.92], [2.321, 7.546, 5.676], [0.234, 0.292, 17.953], [10.022, 4.535, 14.382], [3.046, 4.333, 25.764], [5.492, 7.828, 25.812], [4.549, 2.362, 21.24], [5.811, 6.076, 23.999], [6.928, 0.828, 24.279], [3.439, 4.694, 15.618], [3.091, 6.072, 23.803], [5.762, 2.424, 15.572], [9.642, 7.896, 18.192], [8.345, 9.575, 23.802], [6.929, 4.327, 24.285], [8.299, 7.828, 25.76], [3.045, 0.828, 25.754], [1.68, 7.825, 24.281], [5.487, 0.823, 25.804], [6.658, 1.908, 17.361], [4.161, 7.577, 21.117], [4.006, 5.076, 20.38], [8.145, 9.752, 21.761], [8.572, 2.337, 20.642], [8.293, 0.83, 25.756], [1.846, 7.915, 22.175], [2.732, 2.552, 21.665], [9.593, 6.075, 25.388], [9.67, 6.447, 20.748], [1.68, 4.327, 24.286], [4.345, 9.573, 25.383], [5.81, 2.578, 23.997], [0.565, 9.576, 24.001], [5.121, 6.508, 19.596], [0.298, 6.954, 13.575], [5.49, 4.323, 25.815], [9.637, 4.192, 22.287], [8.339, 2.581, 23.803], [4.342, 6.074, 25.391], [1.677, 0.828, 24.284], [3.09, 2.584, 23.805], [-0.062, 6.265, 19.023], [6.932, 7.825, 24.285], [2.123, 0.079, 18.244], [0.561, 6.075, 23.994], [6.954, 0.83, 22.122], [1.578, 8.321, 11.933], [7.392, 7.897, 22.13], [6.434, 2.588, 21.15], [8.297, 4.333, 25.761], [3.093, 9.573, 23.799], [0.56, 2.576, 23.994], [2.224, 0.709, 22.156], [1.707, 6.422, 19.697], [9.722, 0.885, 22.534], [9.781, 4.232, 18.871], [9.711, 0.991, 16.004], [5.44, 0.312, 18.122], [9.592, 9.575, 25.39], [2.657, 6.132, 21.438], [0.242, 7.823, 25.811], [0.236, 0.828, 25.813], [4.342, 2.576, 25.39], [6.09, 5.398, 15.061], [0.24, 4.324, 25.811], [0.7, 2.477, 20.893], [3.049, 7.826, 25.753], [3.118, 9.354, 21.583], [9.591, 2.576, 25.388], [8.045, 5.995, 21.67], [6.542, 2.552, 19.214], [9.14, 9.678, 18.713], [5.816, 9.574, 23.991], [8.339, 6.078, 23.803], [10.323, 1.311, 14.18], [8.478, 6.684, 14.901], [1.175, 8.65, 15.756], [-0.226, 2.819, 16.782], [9.65, 9.678, 20.55], [6.944, 4.279, 22.127], [2.982, 2.968, 17.793], [8.23, 0.582, 17.503], [7.178, 9.758, 19.709], [2.181, 9.16, 16.761], [1.768, 7.5, 13.226], [2.058, 4.364, 17.857], [1.978, 4.348, 22.191], [10.0, 6.065, 15.033], [0.837, 7.155, 16.046], [7.958, 3.622, 17.153], [4.83, 10.146, 20.502], [4.213, 7.382, 15.398], [2.214, 9.571, 19.805], [4.64, 3.267, 17.764], [9.862, 5.337, 16.822], [5.647, 9.787, 19.265], [2.659, 1.957, 19.252], [6.916, 6.074, 20.055], [-0.084, 9.483, 15.65], [4.683, 5.84, 15.883], [2.533, 1.714, 16.666], [5.303, 8.415, 18.718], [9.407, 3.898, 17.435], [1.9, 8.647, 14.345], [9.761, 2.508, 21.849], [4.989, 5.916, 17.635]]}, "run_times": ["melt and quench of 2 cells with the learned potential PET-MAD, 64 runs (176 atoms): 3,109 to 8,227 s each on 4 vCPUs (AMD EPYC, Intel Xeon).", "r²SCAN relaxation, 126 runs (176 atoms): 161 to 2,006 s each on 16 vCPUs (AMD EPYC, Intel Xeon).", "HSE06 single point, 3 runs (176 atoms): 823 to 1,023 s each on 16 vCPUs (AMD EPYC)."]}